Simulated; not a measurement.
{"formula": "BaAl4Se7", "space_group": "Pc", "property": "relaxed structure and ground state", "method": {"name": "PBE", "program": "VASP 6.6.1", "in_general": "The crystal is relaxed with density functional theory in VASP, a plane-wave PAW code, using PBE, a GGA functional, with spin. DFT starts from a learned potential's guess (PET-MAD or PET-OMat) where that lies near the starting structure, and from the starting structure too where the guess goes far. A few collinear magnetic orders are tried wherever a moment survives, and the relaxation keeps the starting symmetry unless such an order lowers it. All this is at 0 K, for perfectly ordered crystals, without zero-point energy, spin–orbit coupling, a Hubbard U or long-range dispersion forces. VASP gives the energies, forces and stresses, and our own optimiser moves the atoms and the cell, with the stress corrected for the finite cutoff."}, "values": {"volume_Å3_per_atom": 27.52, "density_g_per_cm3": 4.01, "formation_energy_eV_per_atom": -1.105, "band_gap_eV": 2.45, "least_direct_gap_eV": 2.45, "magnetic_order": "none"}, "structure": {"cell": {"a": 7.737, "b": 6.641, "c": 14.989, "beta": 120.95}, "sites": [["Ba", "2a", 0, 0.1399, 0], ["Al", "2a", 0.0759, 0.3577, 0.3217], ["Al", "2a", 0.3327, 0.1228, 0.8261], ["Al", "2a", 0.5541, 0.3493, 0.3038], ["Al", "2a", 0.5663, 0.4731, 0.0427], ["Se", "2a", 0.0091, 0.0098, 0.2795], ["Se", "2a", 0.2391, 0.4187, 0.5031], ["Se", "2a", 0.2398, 0.4635, 0.7422], ["Se", "2a", 0.4591, 0.0256, 0.225], ["Se", "2a", 0.572, 0.1234, 0.0083], ["Se", "2a", 0.7441, 0.4734, 0.7362], ["Se", "2a", 0.7757, 0.3648, 0.4876]], "relaxed_in": "PBE", "starting_structure": "a measured one from the Crystallography Open Database", "before_relaxation": {"space_group": "Pc", "cell": {"a": 7.556, "b": 6.452, "c": 14.574, "beta": 121.23}, "sites": [["Ba", "2a", 0, 0.1407, 0], ["Al", "2a", 0.0733, 0.3463, 0.3164], ["Al", "2a", 0.3305, 0.1349, 0.8208], ["Al", "2a", 0.5577, 0.3379, 0.304], ["Al", "2a", 0.5623, 0.4901, 0.0431], ["Se", "2a", 0.0007, 0.0005, 0.2641], ["Se", "2a", 0.236, 0.3924, 0.5004], ["Se", "2a", 0.2373, 0.4784, 0.7371], ["Se", "2a", 0.472, 0.0114, 0.2268], ["Se", "2a", 0.5533, 0.1367, 0.0043], ["Se", "2a", 0.7458, 0.474, 0.7389], ["Se", "2a", 0.775, 0.353, 0.4914]]}}, "measured": ["Measured at 93 K: a = 7.556 Å, b = 6.452 Å, c = 14.574 Å and β = 121.23° (Mei et al., Dalton Transactions, 2011; COD 7015593). The relaxed volume is 8.7% larger. In the measured cell, the relaxed fractional coordinates put every atom within 0.18 Å of its measured place."], "notes_on_the_results": {"notes": ["Relaxed BaAl₄Se₇: space group Pc, 24 atoms in the primitive cell, 27.52 Å³ per atom, 4.01 g/cm³", "Neighbours: Ba has 12 Se at 3.38 to 4.36 Å [distorted BaSe₁₂ anticuboctahedron; 1 more Se at 5.07 Å]. Al1, Al2, Al3 and Al4 have 4 Se at 2.37 to 2.51 Å [AlSe₄ tetrahedron, angles 97 to 126°]. Se1, Se2 and Se4 have 2 Al at 2.37 to 2.40 Å (100 to 103° apart) and 2 Ba (1 at 3.45 to 3.50 and 1 at 4.14 to 4.24 Å). Se3 and Se6 have 3 Al at 2.45 to 2.51 Å and 1 Ba at 4.05 to 4.08 Å. Se5 has 2 Al at 2.38 Å (99° apart) and 1 Ba at 3.38 Å. Se7 has 2 Al at 2.38 and 2.42 Å (102° apart) and 2 Ba at 3.68 and 3.73 Å. The shortest Al–Al distance is 3.63 Å.", "Formation energy: −1.105 eV per atom, from bcc Ba (space group Im-3m), fcc Al (space group Fm-3m) and trigonal Se (space group P3_121).", "Magnetism: no moments survive from a start with parallel spins.", "Band gap (PBE): 2.45 eV, direct, at Γ."]}, "run_times": {"this_calculation": ["The learned potential PET-MAD, first guess at the structure, which DFT may not use (24 atoms): 9 s on 4 vCPUs (AMD EPYC).", "VASP, PBE single point, 2 runs (24 atoms): 63 s (8 k-points, spin-polarised, light settings) and 91 s (36 k-points) on 32 vCPUs (AMD EPYC).", "The learned potential PET-OMat, finite-difference Hessian to precondition DFT's relaxation (24 atoms): 10 s on 4 vCPUs (Intel Xeon).", "VASP, PBE relaxation (24 atoms, 8 k-points, 4 steps): 2.0 min on 32 vCPUs (AMD EPYC).", "VASP, PBE single point with band energies (24 atoms, 18 k-points, bands at 58 k-points): 2.9 min on 32 vCPUs (AMD EPYC).", "Together these used 4.0 vCPU-hours."]}}